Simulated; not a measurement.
{"formula": "Na3AgF6", "space_group": "P2_1/c", "property": "relaxed structure and formation energy", "method": {"name": "r²SCAN", "program": "dft", "known_error": "On oxides and halides in our tests, it missed measured formation enthalpies by 0.07 eV per atom and volumes by 1% on average. Its competing phases and elements may have used any of our builds. Put on one zero, their energies agreed within 0.13 meV per atom in nine of ten, but about one magnetic run in fifty ended in another state."}, "notes": ["DFT took every step of the relaxation. No distortion of lower symmetry was looked for, except any that an order of spins or orbitals brings, so the crystal may be unstable against one.", "The hull is built from a list of measured and predicted phases of these elements, in the same method. Most of those were relaxed by a learned potential and then loosely by DFT, which in a few left the potential's cell as it was.", "In our tests the cohesive energies of 22 transition metals missed by 0.4 eV per atom on average, and a compound carries its elements' errors in proportion.", "A label such as Na1 counts that element's sites, in the structure's order.", "The formation energy is relative to bcc Na, fcc Ag and F₂ molecules.", "r²SCAN can choose the wrong magnetic order, or give one to a crystal that really has none."], "caution": "Some of these results are doubtful; see the notes after them.", "values": {"formation_energy_eV_per_atom": -2.292, "energy_above_hull_meV_per_atom": 23, "cohesive_energy_eV_per_atom": 3.43, "band_gap_eV": 1.43, "gap_is_direct": false, "least_direct_gap_eV": 2.27, "density_g_per_cm3": 3.69, "volume_Å3_per_atom": 13.09, "magnetic_order": "ferromagnetic", "kind_of_order_is_decided_in_this_method": true, "net_moment_μB_per_formula_unit": 2.0, "dimensions_of_bonding": 3, "is_polar": false, "nearest_neighbours_Å": {"Ag–F": 2.06, "Na–F": 2.2}, "neighbours": {"Na1": "6 F (2 at 2.20, 2 at 2.26 and 2 at 2.30 Å) [NaF₆ octahedron, angles 83 to 97°]", "Na2": "8 F (7 at 2.28 to 2.74 and 1 at 3.12 Å) [1 more F at 3.51 Å]", "Ag": "6 F (2 at 2.06 and 4 at 2.08 Å) [AgF₆ octahedron]", "F1": "1 Ag at 2.06 Å and 4 Na (2 at 2.20 to 2.28 and 2 at 2.69 to 2.74 Å)", "F2": "1 Ag at 2.08 Å and 4 Na (3 at 2.26 to 2.49 and 1 at 3.12 Å)", "F3": "1 Ag at 2.08 Å and 3 Na (1 at 2.29 and 2 at 2.30 Å)"}, "shortest_distances_of_other_pairs_Å": {"Na–Na": 3.19, "Na–Ag": 3.3}, "lowest_mixture_of_other_formulas": [{"formula": "NaAgF4", "space_group": "I4/mcm", "share_of_atoms": 0.6, "formation_energy_eV_per_atom": -1.89, "structure_is_from": "the Materials Project"}, {"formula": "NaF", "space_group": "Fm-3m", "share_of_atoms": 0.4, "formation_energy_eV_per_atom": -2.951, "structure_is_from": "the Materials Project"}], "energy_above_that_mixture_meV_per_atom": 23}, "structure": {"cell": {"a": 5.559, "b": 5.849, "c": 9.681, "beta": 123.71}, "sites": [["Na", "2a", 0, 0, 0], ["Na", "4e", 0.2177, 0.0652, 0.7391], ["Ag", "2d", 0.5, 0, 0.5], ["F", "4e", 0.1373, 0.1822, 0.4418], ["F", "4e", 0.2397, 0.7098, 0.4168], ["F", "4e", 0.3985, 0.0719, 0.2628]], "relaxed_in": "r²SCAN", "before_relaxation": {"source": "a calculated one from the Alexandria database", "space_group": "P2_1/c", "cell": {"a": 5.688, "b": 5.944, "c": 9.975, "beta": 123.93}, "sites": [["Na", "2a", 0, 0, 0], ["Na", "4e", 0.2209, 0.0616, 0.7403], ["Ag", "2d", 0.5, 0, 0.5], ["F", "4e", 0.1376, 0.1831, 0.4398], ["F", "4e", 0.2377, 0.7091, 0.4166], ["F", "4e", 0.3991, 0.0731, 0.2638]]}}, "notes_on_the_results": {"notes": ["Through its 6 F, Na1 shares faces with 2 Na, edges with 4 Na, and corners with 2 Na (Na–F–Na 117°) and 6 Ag. Through its 8 F, Na2 shares faces with 1 Na and 1 Ag, edges with 6 Na and 2 Ag, and corners with 7 Na and 1 Ag. Through its 6 F, Ag shares faces with 2 Na, edges with 4 Na, and corners with 8 Na.", "Started from a learned potential's guess instead, DFT relaxes the crystal into another form, which isn't clearly lower.", "Another structure of this formula, one from Alexandria in space group P2_1/c too but with its atoms arranged differently, lies 39 meV per atom above the crystal.", "The band gap runs from the top of the valence bands at Γ in the majority spin to the bottom of the conduction bands at Γ in the other. The least direct gap within one spin lies at Γ.", "Without a U, the gap in r²SCAN of a compound with moments on an open d shell can be several times too narrow."]}, "run_times": {"relaxation_and_ground_state": ["The learned potential PET-MAD, first guess at the structure, which DFT may not use (20 atoms): 11 s on 4 vCPUs (Intel Xeon).", "r²SCAN single point, 6 runs (20 atoms): from 13 s (36 k-points, spin-polarised) to 36 s (36 k-points, spin-polarised, light settings) on 4 vCPUs, summing to 2.3 min.", "r²SCAN single point, 14 runs: from 9 s (20 atoms, 36 k-points, spin-polarised, light settings) to 78 s (40 atoms, 96 k-points, spin-polarised) on 16 vCPUs (Intel Xeon), summing to 6.6 min.", "r²SCAN relaxation, 3 runs (20 atoms): from 10 s (72 k-points, 7 steps) to 16 s (24 k-points, spin-polarised, 5 steps) on 16 vCPUs (Intel Xeon), summing to 36 s.", "r²SCAN single point with band energies, 2 runs (20 atoms, 192 k-points, spin-polarised): 33 s (bands at 40 k-points) and 39 s (bands at 96 k-points) on 16 vCPUs (Intel Xeon).", "Together these used 2.4 vCPU-hours."]}}